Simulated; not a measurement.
{"formula": "CsKPbCl6", "space_group": "P312", "property": "band gap", "method": {"name": "HSE06, without phonons or spin–orbit coupling, but for the values that name the coupling", "program": "dft", "known_error": "In our tests on 150 semiconductors to which it gave 1 to 4 eV, HSE06 missed the measured gap by 0.3 eV on average, and was up to about 1 eV too narrow in ionic ones."}, "notes": ["The change that spin–orbit coupling makes to the gap is from HSE06 made self-consistent with it."], "values": {"band_gap_eV": 3.04, "gap_type": "indirect", "valence_top_at": "M", "conduction_bottom_at": "Γ", "least_direct_gap_eV": 3.07, "least_direct_gap_at": "Γ", "band_gap_with_spin_orbit_eV": 3.06, "least_direct_gap_with_spin_orbit_eV": 3.1}, "structure": {"cell": {"a": 7.59, "c": 6.743}, "sites": [["Cs", "1a", 0, 0, 0], ["K", "1d", "1/3", "2/3", 0.5], ["Pb", "1f", "2/3", "1/3", 0.5], ["Cl", "6l", 0.4, 0.0542, 0.7192]], "relaxed_in": "r²SCAN+rVV10", "starting_structure": "a calculated one from the Alexandria database"}, "ground_state": {"method": "r²SCAN+rVV10", "program": "dft", "energy_above_hull_meV_per_atom": 95, "band_gap_eV": 2.16, "band_gap_with_spin_orbit_eV": 2.18, "magnetic_order": "none"}, "run_times": {"this_property": ["HSE06 single point with band energies, 2 runs (9 atoms): 13 s (12 k-points, bands at 1 k-point) and 26 s (36 k-points, bands at 3 k-points) on 16 vCPUs (Intel Xeon).", "HSE06+SOC single point with band energies (9 atoms, 12 k-points, bands at 1 k-point): 72 s on 16 vCPUs (Intel Xeon).", "Together these used 30 vCPU-minutes."]}}